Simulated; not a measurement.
{"material": "amorphous SiO₂/largely crystalline HfO₂ with an oxide layer of 75% Pa and 25% Nb", "family": "dipole layers between amorphous silica and largely crystalline hafnia", "design": {"dopant": "Nb", "codopant": "Pa", "share": 75}, "added_cations_1e14_per_cm2": {"Nb": 1.81, "Pa": 5.44}, "method": "Learned potentials made this structure. NEP89 quenched the two films, and PET-MAD relaxed them, and then, with every mass set to 25 u, melted the middle of the stack at 5000 K, held it at 3200 K for 4.5 ps, cooled it to 1400 K in 9 ps and then to 100 K, and relaxed it. r²SCAN at 500 eV (PAW, Γ point, dipole correction) then relaxed it for up to 12 steps, towards 0.12 eV/Å. Atoms tagged 0 stayed where the potentials put them, and those tagged 2 moved as one body. The undoped stacks' and crystalline oxides' values were calculated beforehand in the DFT code, with the same PAW files. A threshold shift is the vacuum step of a blank, which is the same stack with a layer of HfO₂, less this stack's.", "check_against_measurements": "This method missed its check: for six elements, differences between mean shifts were 0.32 V off, where 0.25 was allowed and predicting no change gives 0.44. That supports a large change's direction, and not its size. The other quantities are unchecked. No measured shift was compared for Nb. No measured shift was compared for Pa.", "limits": "There is no silicon channel, gate metal or fixed charge, and the layer was put at the interface by hand. The potentials have no explicit long-range electrostatics. PET-MAD's energies favour large dipoles more than r²SCAN's do, so it probably exaggerates differences between layers. The slab's free faces can set its gap. The melt's height is fixed by an assumed volume for each oxide, which the added thickness mostly repeats.", "note": "This is one small glass. Its step scatters from glass to glass by 0.6 to 1.2 V, depending on the layer, so only the mean of many is a prediction. A state's shares are as the DFT code divides it among the atoms, and another division would give other shares.", "zero_of_the_shifts": "The blank only adds HfO₂ to HfO₂, which should shift nothing, yet its vacuum step lies 0.26 ± 0.05 V from that of the stack with no layer, for an unknown cause. So the zero of these shifts is unsure by about that much, and those from the blank were mostly more negative than the measured ones. This layer's mean shift is negative from the blank and positive from the stack with no layer, so the calculation doesn't show which way it moves a threshold.", "threshold_shift_of_all_cells_V": {"mean": -0.155, "standard_error": 0.06, "cells": 128, "mean_from_the_stack_with_no_layer": 0.11}, "r2SCAN": {"vacuum_step_hafnia_less_silica_eV": -2.236, "slab_gap_eV": 2.87, "highest_filled_state_shares": {"O": 0.94, "Si": 0.0, "Hf": 0.06, "Nb": 0.0, "Pa": 0.01}, "lowest_empty_state_shares": {"O": 0.12, "Si": 0.0, "Hf": 0.01, "Nb": 0.02, "Pa": 0.85}, "threshold_shift_V": 0.331, "largest_force_left_eV_per_angstrom": 0.094, "dopants": {"Nb": {"effective_coordination_number": 5.84, "oxygen_bond_angstrom": 1.992, "share_of_its_oxygens_on_Si": 0.0, "share_of_its_oxygens_on_Hf": 0.91}, "Pa": {"effective_coordination_number": 5.71, "oxygen_bond_angstrom": 2.206, "share_of_its_oxygens_on_Si": 0.1, "share_of_its_oxygens_on_Hf": 0.84}}, "Si_O_Si_bridges": 45, "oxygens_on_one_Si": 6, "O_O_bonds": 0}, "structure_from_the_learned_potentials": {"cell_angstrom": [10.5, 10.5, 30.0], "elements": "O O O O O Si O Si O O O O Si O Si O Si O Si O O O O Si O Si Si Si O Si O O O Si O Si Si O Si Si O O Si O O Si O Si O O O O O O O Si Si O O O O Si O O O O O O Si O O Si O Hf O O O O Hf Hf O O Hf O O Hf O O Hf O Hf O O O O O Hf O Hf O O O O O O O Hf O O O Hf Hf Hf O O Hf O Hf Hf O O O Hf Hf Hf O O O O O O Hf Hf Hf O O Hf O O O O O O Hf O Nb Pa O O O O O O O O Pa Pa O O Pa O Pa Pa O O O O O Nb O O O", "tags": "0001011101010110011000000001011011100000001011011100110001011111101111011222212112112211212122221211222212212112211212122211112221121112111112121111111111111111111111111111", "positions_angstrom": [[1.98, 3.914, 8.017], [7.871, 2.614, 8.135], [5.545, 5.747, 6.639], [4.787, 1.704, 13.383], [4.013, 0.08, 6.059], [1.016, 1.936, 11.823], [3.261, 5.05, 10.581], [1.749, 5.011, 11.232], [9.98, 6.447, 5.257], [0.84, 3.016, 16.178], [4.756, 4.007, 8.406], [8.377, 4.133, 10.214], [0.583, 4.335, 8.746], [6.974, 9.446, 10.121], [4.084, 8.948, 11.532], [0.914, 9.46, 8.996], [7.845, 2.907, 6.52], [3.516, 6.366, 15.15], [2.017, 0.02, 9.614], [8.814, 4.104, 5.998], [8.344, 1.584, 5.684], [6.611, 7.559, 8.316], [1.002, 4.284, 5.603], [5.262, 9.753, 6.675], [1.362, 9.98, 6.482], [8.335, 0.04, 6.207], [10.143, 5.045, 6.097], [8.514, 1.574, 11.963], [5.351, 8.254, 6.051], [7.291, 4.206, 11.418], [1.764, 8.22, 16.78], [2.798, 0.661, 8.31], [0.676, 5.296, 14.798], [6.917, 9.54, 11.758], [10.053, 1.681, 12.491], [9.176, 7.733, 5.895], [5.084, 4.227, 6.837], [10.095, 8.07, 7.192], [2.203, 3.553, 6.429], [0.196, 9.522, 7.548], [6.27, 3.27, 6.269], [4.989, 9.603, 8.262], [3.627, 2.451, 12.594], [9.394, 0.018, 7.462], [8.588, 1.495, 10.344], [4.418, 3.994, 10.073], [2.123, 1.965, 6.124], [7.852, 6.81, 13.115], [7.818, 0.208, 12.417], [5.843, 4.314, 10.739], [6.756, 10.362, 6.546], [8.835, 9.25, 5.278], [4.798, 7.995, 10.368], [7.496, 8.16, 12.329], [10.26, 2.956, 8.919], [2.582, 0.539, 6.711], [6.294, 7.138, 6.768], [3.012, 9.824, 10.669], [7.734, 7.048, 6.088], [5.354, 3.298, 15.664], [0.998, 7.909, 14.331], [0.498, 6.5, 13.696], [9.443, 6.711, 13.373], [1.225, 3.53, 11.639], [1.169, 1.134, 10.426], [10.331, 5.324, 7.7], [3.944, 2.668, 10.97], [0.782, 5.329, 9.982], [8.761, 2.784, 9.418], [7.603, 2.88, 12.336], [3.7, 4.014, 6.02], [5.841, 8.633, 9.278], [3.664, 10.009, 15.384], [1.892, 7.382, 23.215], [5.39, 0.699, 24.743], [0.142, 1.012, 22.917], [5.388, 3.506, 24.681], [8.084, 4.71, 15.938], [8.893, 2.132, 23.21], [9.129, 1.324, 18.985], [6.325, 9.89, 18.749], [1.89, 0.699, 24.738], [3.612, 3.724, 20.6], [7.216, 7.286, 19.037], [5.393, 8.759, 24.689], [5.393, 7.383, 23.22], [0.833, 0.222, 16.322], [1.878, 10.154, 20.979], [3.643, 10.048, 24.314], [1.858, 7.623, 21.002], [0.143, 10.05, 24.313], [3.163, 2.157, 16.249], [3.641, 1.013, 22.923], [8.892, 5.946, 24.74], [5.387, 5.945, 24.743], [7.146, 8.791, 22.738], [0.263, 3.703, 20.631], [0.141, 6.265, 22.921], [4.767, 1.158, 15.272], [5.385, 7.68, 20.999], [1.89, 5.946, 24.736], [3.641, 6.266, 22.92], [1.888, 3.506, 24.676], [7.141, 6.267, 22.928], [1.901, 4.999, 20.825], [3.635, 3.536, 22.726], [0.139, 4.795, 24.305], [8.886, 10.237, 20.448], [0.141, 8.786, 22.735], [0.132, 5.124, 19.058], [1.953, 6.301, 19.273], [3.638, 4.796, 24.307], [5.39, 2.131, 23.214], [7.839, 4.559, 18.801], [5.184, 10.325, 20.863], [7.143, 10.049, 24.319], [5.303, 2.405, 21.04], [1.89, 2.131, 23.207], [8.976, 6.298, 19.503], [1.895, 8.757, 24.684], [8.89, 3.507, 24.679], [0.136, 3.537, 22.722], [5.235, 6.382, 19.154], [7.315, 6.74, 16.347], [0.242, 9.153, 20.606], [8.644, 10.313, 17.683], [7.14, 3.54, 22.728], [7.142, 1.017, 22.929], [8.893, 8.758, 24.692], [3.592, 7.642, 19.084], [3.623, 5.122, 19.075], [7.14, 4.796, 24.312], [7.259, 3.669, 20.609], [3.47, 9.089, 20.574], [8.915, 7.686, 21.076], [8.896, 0.7, 24.74], [2.931, 8.265, 14.784], [1.936, 2.522, 21.087], [8.691, 2.488, 17.269], [6.592, 0.254, 15.219], [5.621, 1.178, 17.328], [3.65, 8.789, 22.733], [9.258, 6.503, 17.274], [8.893, 7.385, 23.22], [0.118, 7.742, 19.084], [6.946, 9.828, 16.768], [1.93, 1.248, 17.702], [3.423, 8.301, 12.84], [2.275, 1.519, 12.751], [3.536, 10.474, 18.881], [8.373, 8.584, 16.021], [5.357, 9.809, 12.102], [7.04, 2.036, 19.282], [5.952, 8.266, 16.707], [1.426, 6.066, 12.411], [2.873, 4.456, 15.491], [6.758, 3.442, 17.12], [7.476, 5.545, 12.223], [3.804, 2.47, 18.964], [10.164, 4.486, 16.786], [5.638, 4.923, 20.516], [7.082, 9.039, 20.524], [10.424, 8.864, 16.942], [8.927, 4.935, 21.007], [0.407, 10.397, 18.821], [5.855, 5.594, 17.353], [6.985, 6.739, 14.455], [9.036, 2.372, 20.923], [5.128, 1.087, 19.322], [0.312, 2.52, 18.875], [3.296, 3.815, 13.504], [1.871, 5.277, 17.194]]}, "structure_after_r2SCAN": {"cell_angstrom": [10.5, 10.5, 30.0], "elements": "O O O O O Si O Si O O O O Si O Si O Si O Si O O O O Si O Si Si Si O Si O O O Si O Si Si O Si Si O O Si O O Si O Si O O O O O O O Si Si O O O O Si O O O O O O Si O O Si O Hf O O O O Hf Hf O O Hf O O Hf O O Hf O Hf O O O O O Hf O Hf O O O O O O O Hf O O O Hf Hf Hf O O Hf O Hf Hf O O O Hf Hf Hf O O O O O O Hf Hf Hf O O Hf O O O O O O Hf O Nb Pa O O O O O O O O Pa Pa O O Pa O Pa Pa O O O O O Nb O O O", "tags": "0001011101010110011000000001011011100000001011011100110001011111101111011222212112112211212122221211222212212112211212122211112221121112111112121111111111111111111111111111", "positions_angstrom": [[1.98, 3.914, 8.017], [7.871, 2.614, 8.135], [5.545, 5.747, 6.639], [4.975, 1.565, 13.169], [4.013, 0.08, 6.059], [1.096, 1.9, 11.829], [3.328, 4.985, 10.55], [1.835, 4.958, 11.2], [9.98, 6.447, 5.257], [1.64, 2.945, 16.014], [4.756, 4.007, 8.406], [8.384, 4.139, 10.178], [0.583, 4.335, 8.746], [6.996, 9.441, 10.098], [4.143, 8.894, 11.483], [0.914, 9.46, 8.996], [7.845, 2.907, 6.52], [3.995, 6.23, 14.925], [2.045, -0.004, 9.607], [8.814, 4.104, 5.998], [8.344, 1.584, 5.684], [6.611, 7.559, 8.316], [1.002, 4.284, 5.603], [5.262, 9.753, 6.675], [1.362, 9.98, 6.482], [8.335, 0.04, 6.207], [10.143, 5.045, 6.097], [8.593, 1.583, 11.957], [5.351, 8.254, 6.051], [7.351, 4.209, 11.413], [2.409, 8.102, 16.704], [2.798, 0.661, 8.31], [0.978, 5.147, 14.724], [7.029, 9.5, 11.728], [10.133, 1.647, 12.51], [9.176, 7.733, 5.895], [5.084, 4.227, 6.837], [10.095, 8.07, 7.192], [2.203, 3.553, 6.429], [0.196, 9.522, 7.548], [6.27, 3.27, 6.269], [4.989, 9.603, 8.262], [3.767, 2.323, 12.46], [9.394, 0.018, 7.462], [8.637, 1.508, 10.347], [4.478, 3.939, 10.045], [2.123, 1.965, 6.124], [8.103, 6.804, 13.021], [7.843, 0.237, 12.366], [5.867, 4.236, 10.808], [6.756, 10.362, 6.546], [8.835, 9.25, 5.278], [4.828, 7.952, 10.321], [7.786, 8.186, 12.276], [10.26, 2.956, 8.919], [2.582, 0.539, 6.711], [6.294, 7.138, 6.768], [3.088, 9.825, 10.652], [7.734, 7.048, 6.088], [5.821, 3.224, 15.424], [1.266, 7.752, 14.45], [0.74, 6.394, 13.682], [9.694, 6.617, 13.308], [1.305, 3.499, 11.674], [1.208, 1.113, 10.43], [10.331, 5.324, 7.7], [3.991, 2.559, 10.841], [0.808, 5.291, 10.008], [8.769, 2.784, 9.403], [7.733, 2.919, 12.368], [3.7, 4.014, 6.02], [5.858, 8.638, 9.255], [4.295, 9.767, 15.2], [2.585, 7.249, 22.921], [6.083, 0.566, 24.449], [0.835, 0.88, 22.622], [6.082, 3.374, 24.387], [8.617, 4.597, 15.732], [9.586, 1.999, 22.916], [9.757, 1.209, 18.69], [7.128, 9.914, 18.528], [2.583, 0.567, 24.444], [4.286, 3.604, 20.297], [7.878, 7.173, 18.788], [6.086, 8.627, 24.395], [6.086, 7.25, 22.926], [1.504, 0.015, 16.038], [2.569, 10.04, 20.669], [4.336, 9.915, 24.02], [2.528, 7.517, 20.701], [0.837, 9.917, 24.018], [3.802, 1.873, 16.063], [4.334, 0.881, 22.629], [9.585, 5.814, 24.446], [6.08, 5.813, 24.449], [7.839, 8.658, 22.444], [0.952, 3.571, 20.344], [0.835, 6.133, 22.627], [5.306, 0.933, 14.986], [6.073, 7.544, 20.723], [2.583, 5.813, 24.442], [4.334, 6.134, 22.626], [2.581, 3.374, 24.382], [7.834, 6.134, 22.634], [2.576, 4.873, 20.49], [4.328, 3.403, 22.432], [0.832, 4.663, 24.011], [9.557, 10.115, 20.136], [0.834, 8.654, 22.441], [0.782, 4.992, 18.784], [2.621, 6.193, 18.923], [4.331, 4.663, 24.013], [6.084, 1.999, 22.92], [8.539, 4.463, 18.525], [5.902, 10.176, 20.6], [7.836, 9.916, 24.025], [5.981, 2.236, 20.743], [2.584, 1.998, 22.913], [9.657, 6.181, 19.232], [2.588, 8.625, 24.39], [9.583, 3.375, 24.385], [0.83, 3.404, 22.428], [5.889, 6.255, 18.926], [7.926, 6.621, 16.209], [0.928, 9.036, 20.326], [9.326, 10.259, 17.314], [7.833, 3.408, 22.434], [7.835, 0.884, 22.635], [9.586, 8.626, 24.398], [4.276, 7.523, 18.816], [4.292, 5.007, 18.768], [7.833, 4.664, 24.018], [7.971, 3.582, 20.319], [4.158, 8.968, 20.3], [9.589, 7.581, 20.798], [9.59, 0.568, 24.446], [3.331, 8.097, 14.725], [2.618, 2.394, 20.784], [9.341, 2.435, 16.937], [7.144, 0.065, 14.926], [6.335, 1.1, 17.018], [4.343, 8.657, 22.439], [9.905, 6.391, 17.022], [9.586, 7.253, 22.926], [0.753, 7.633, 18.809], [7.575, 9.733, 16.517], [2.572, 1.034, 17.457], [3.448, 8.21, 12.748], [2.388, 1.461, 12.715], [4.277, 10.345, 18.603], [8.962, 8.44, 15.787], [5.462, 9.628, 12.145], [7.706, 2.003, 18.952], [6.585, 8.183, 16.647], [1.632, 6.044, 12.376], [3.477, 4.296, 15.36], [7.315, 3.302, 16.797], [7.588, 5.588, 12.135], [4.505, 2.359, 18.668], [10.717, 4.259, 16.624], [6.285, 4.764, 20.249], [7.776, 8.897, 20.256], [11.002, 8.687, 16.662], [9.612, 4.829, 20.754], [1.066, 10.281, 18.52], [6.48, 5.423, 17.148], [7.298, 6.711, 14.4], [9.698, 2.25, 20.633], [5.821, 0.975, 19.079], [0.928, 2.393, 18.577], [3.568, 3.714, 13.359], [2.464, 5.218, 16.956]]}, "run_times": ["melt and quench of 2 cells with the learned potential PET-MAD, 64 runs (172 atoms): 2,257 to 5,533 s each on 4 vCPUs (AMD EPYC, Intel Xeon).", "r²SCAN relaxation, 128 runs (172 atoms): 308 to 2,374 s each on 16 vCPUs (AMD EPYC, Intel Xeon).", "HSE06 single point, 4 runs (172 atoms): 555 to 691 s each on 16 vCPUs (AMD EPYC)."]}